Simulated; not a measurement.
{"material": "amorphous Ta₀.₆P₀.₄O₂.₅ on GaN", "family": "amorphous insulators on GaN and silicon carbide", "design": {"channel": "GaN", "host": "Ta", "guest": "P", "share": 0.4, "nitrogen": 0}, "what": "one periodic stack of amorphous Ta₀.₆P₀.₄O₂.₅ and GaN(0001), with two interfaces", "formula": "Ga120Ta18H18N120O84P12", "method": "Quenched from the melt with the learned potential PET-MAD, and partly relaxed in r²SCAN with the channel's inner planes held. The barriers use this stack's line-up, HSE06 edges for the channel, and dielectric-dependent PBE0 edges for the vibrating glass. The channel is two mirrored halves, whose backs are capped with hydrogen and face each other across a gap.", "check_against_measurements": {"summary": "Barriers for holes were compared with 18 photoemission values from three groups, mostly of simple oxides on GaN. A change of insulator within one group's values was 0.63 eV off, against 1.03 eV for predicting no change, but among the metal oxides alone it was hardly better than predicting no change. Barriers for electrons failed the same check (1.6 eV off, no better than no change), and oxynitrides, the interface's own dipole and the other properties are unchecked.", "properties": {"barrier for holes": {"bar": "missed, with an error in a change of 0.63 eV, where 0.5 was allowed and predicting no change gives 1.03", "least_change_taken_as_resolved": "0.65 eV"}}, "failed": {"barrier for electrons": "an error in a change of 1.63 eV, against a bar of 0.50 and 1.60 for predicting no change"}}, "known_limit": "Against 12 measured cases on GaN and SiC, ten of this method's conduction edges were within about 0.8 eV, as often high as low. MgO's was about 3 eV too low, and that of an oxide of Al and Ti 1.5 eV too high. So a change in the barrier for electrons between insulators was no better than predicting none.", "caveats": ["By our own rule, a cell is partly crystallised if its cations' strongest Bragg peak is over half a perfect crystal's. Glassy ones have 0.15 to 0.4 of it, and some lie between.", "The hybrid's gaps of these glasses can miss those of real films by about 2 eV either way. Silica's is 9.9 eV against a measured 8.9 (Afanas'ev and Stesmans, 2000), and MgO's barriers on GaN are 2.3 eV for holes and 0.1 for electrons, against a measured 1.2 and 2.8 (Supardan and colleagues, 2019)."], "against_photoemission": "This very pair wasn't compared. In the check's Ta₂O₅ on GaN, the insulator's conduction edge over the channel's valence edge is 0.78 eV above one group's measured value, and the barrier for holes is 0.44 eV above one group's measured value. This design may miss by another amount.", "quench_ps": 13.8, "partly_crystallised": false, "strongest_bragg_peak_of_the_cations": 0.332, "barriers_ev": {"electrons": 1.559, "holes": 1.591}, "r2scan_gap_at_one_k_point_ev": 2.016, "largest_force_left_ev_angstrom": 1.1, "structure_from_learned_potential": {"lattice_angstrom": [[9.567, 5.524, 0.0], [-9.567, 5.524, 0.0], [0.0, 0.0, 45.099]], "sites_fractional": [["Ga", 0.9988, 0.4989, 0.6224], ["Ga", 0.1672, 0.8344, 0.6215], ["Ga", 0.9936, 0.9986, 0.6236], ["Ga", 0.1701, 0.3466, 0.6202], ["Ga", 0.3252, 0.654, 0.6248], ["Ga", 0.3289, 0.1678, 0.6229], ["Ga", 0.5039, 0.4962, 0.6229], ["Ga", 0.6691, 0.8329, 0.623], ["Ga", 0.4968, 0.9973, 0.6214], ["Ga", 0.6696, 0.3348, 0.6204], ["Ga", 0.8348, 0.6644, 0.6206], ["Ga", 0.8354, 0.1672, 0.6194], ["N", 0.1667, 0.666, 0.6088], ["N", 0.332, 0.0032, 0.6079], ["N", 0.161, 0.1696, 0.6096], ["N", 0.3452, 0.503, 0.6062], ["N", 0.4966, 0.827, 0.61], ["N", 0.4993, 0.3285, 0.6079], ["N", 0.6676, 0.665, 0.6086], ["N", 0.8309, 0.9979, 0.6069], ["N", 0.664, 0.1636, 0.6083], ["N", 0.8354, 0.4995, 0.6059], ["N", 0.0013, 0.8351, 0.6085], ["N", 0.0001, 0.3367, 0.6064], ["Ga", 0.167, 0.6661, 0.5651], ["Ga", 0.3332, 0.0009, 0.5646], ["Ga", 0.1655, 0.1668, 0.5653], ["Ga", 0.3357, 0.5013, 0.564], ["Ga", 0.4994, 0.8314, 0.5657], ["Ga", 0.4996, 0.3329, 0.5647], ["Ga", 0.6661, 0.6661, 0.565], ["Ga", 0.8331, 0.9991, 0.5643], ["Ga", 0.666, 0.1662, 0.5645], ["Ga", 0.8342, 0.5001, 0.5638], ["Ga", 0.0003, 0.8338, 0.5648], ["Ga", 0.0002, 0.3345, 0.5638], ["N", 0.0, 0.5, 0.5503], ["N", 0.1667, 0.8333, 0.5503], ["N", 0.0, 0.0, 0.5503], ["N", 0.1667, 0.3333, 0.5503], ["N", 0.3333, 0.6667, 0.5503], ["N", 0.3333, 0.1667, 0.5503], ["N", 0.5, 0.5, 0.5503], ["N", 0.6667, 0.8333, 0.5503], ["N", 0.5, 0.0, 0.5503], ["N", 0.6667, 0.3333, 0.5503], ["N", 0.8333, 0.6667, 0.5503], ["N", 0.8333, 0.1667, 0.5503], ["Ga", 0.0, 0.5, 0.507], ["Ga", 0.1667, 0.8333, 0.507], ["Ga", 0.0, 0.0, 0.507], ["Ga", 0.1667, 0.3333, 0.507], ["Ga", 0.3333, 0.6667, 0.507], ["Ga", 0.3333, 0.1667, 0.507], ["Ga", 0.5, 0.5, 0.507], ["Ga", 0.6667, 0.8333, 0.507], ["Ga", 0.5, 0.0, 0.507], ["Ga", 0.6667, 0.3333, 0.507], ["Ga", 0.8333, 0.6667, 0.507], ["Ga", 0.8333, 0.1667, 0.507], ["N", 0.1667, 0.6667, 0.4928], ["N", 0.3333, 1.0, 0.4928], ["N", 0.1667, 0.1667, 0.4928], ["N", 0.3333, 0.5, 0.4928], ["N", 0.5, 0.8333, 0.4928], ["N", 0.5, 0.3333, 0.4928], ["N", 0.6667, 0.6667, 0.4928], ["N", 0.8333, 1.0, 0.4928], ["N", 0.6667, 0.1667, 0.4928], ["N", 0.8333, 0.5, 0.4928], ["N", 0.0, 0.8333, 0.4928], ["N", 1.0, 0.3333, 0.4928], ["Ga", 0.1667, 0.6667, 0.4494], ["Ga", 0.3333, 1.0, 0.4494], ["Ga", 0.1667, 0.1667, 0.4494], ["Ga", 0.3333, 0.5, 0.4494], ["Ga", 0.5, 0.8333, 0.4494], ["Ga", 0.5, 0.3333, 0.4494], ["Ga", 0.6667, 0.6667, 0.4494], ["Ga", 0.8333, 1.0, 0.4494], ["Ga", 0.6667, 0.1667, 0.4494], ["Ga", 0.8333, 0.5, 0.4494], ["Ga", 0.0, 0.8333, 0.4494], ["Ga", 1.0, 0.3333, 0.4494], ["N", 0.0, 0.5, 0.4352], ["N", 0.1667, 0.8333, 0.4352], ["N", 0.0, 0.0, 0.4352], ["N", 0.1667, 0.3333, 0.4352], ["N", 0.3333, 0.6667, 0.4352], ["N", 0.3333, 0.1667, 0.4352], ["N", 0.5, 0.5, 0.4352], ["N", 0.6667, 0.8333, 0.4352], ["N", 0.5, 0.0, 0.4352], ["N", 0.6667, 0.3333, 0.4352], ["N", 0.8333, 0.6667, 0.4352], ["N", 0.8333, 0.1667, 0.4352], ["Ga", 0.0, 0.5, 0.3918], ["Ga", 0.1667, 0.8333, 0.3918], ["Ga", 0.0, 0.0, 0.3918], ["Ga", 0.1667, 0.3333, 0.3918], ["Ga", 0.3333, 0.6667, 0.3918], ["Ga", 0.3333, 0.1667, 0.3918], ["Ga", 0.5, 0.5, 0.3918], ["Ga", 0.6667, 0.8333, 0.3918], ["Ga", 0.5, 0.0, 0.3918], ["Ga", 0.6667, 0.3333, 0.3918], ["Ga", 0.8333, 0.6667, 0.3918], ["Ga", 0.8333, 0.1667, 0.3918], ["N", 0.1667, 0.6667, 0.3776], ["N", 0.3333, 1.0, 0.3776], ["N", 0.1667, 0.1667, 0.3776], ["N", 0.3333, 0.5, 0.3776], ["N", 0.5, 0.8333, 0.3776], ["N", 0.5, 0.3333, 0.3776], ["N", 0.6667, 0.6667, 0.3776], ["N", 0.8333, 1.0, 0.3776], ["N", 0.6667, 0.1667, 0.3776], ["N", 0.8333, 0.5, 0.3776], ["N", 0.0, 0.8333, 0.3776], ["N", 1.0, 0.3333, 0.3776], ["H", 0.3333, 1.0, 0.355], ["H", 0.1667, 0.1667, 0.355], ["H", 0.3333, 0.5, 0.355], ["H", 0.5, 0.8333, 0.355], ["H", 0.6667, 0.6667, 0.355], ["H", 0.6667, 0.1667, 0.355], ["H", 0.8333, 0.5, 0.355], ["H", 0.0, 0.8333, 0.355], ["H", 1.0, 0.3333, 0.355], ["Ga", 0.0015, 0.4999, 0.9984], ["Ga", 0.157, 0.8291, 0.0004], ["Ga", 0.0049, 0.0041, 0.001], ["Ga", 0.1655, 0.3342, 0.9999], ["Ga", 0.3279, 0.6676, 0.0006], ["Ga", 0.3333, 0.1754, 0.0014], ["Ga", 0.5045, 0.5148, 0.9982], ["Ga", 0.6628, 0.8304, 0.004], ["Ga", 0.4964, 0.006, 0.9974], ["Ga", 0.6638, 0.3356, 0.9964], ["Ga", 0.8345, 0.6756, 0.0014], ["Ga", 0.8318, 0.1626, 0.9974], ["N", 0.1626, 0.6662, 0.015], ["N", 0.3272, 0.0003, 0.0129], ["N", 0.168, 0.1721, 0.0161], ["N", 0.3338, 0.5037, 0.0132], ["N", 0.4978, 0.8381, 0.0125], ["N", 0.504, 0.3451, 0.0132], ["N", 0.6684, 0.6695, 0.0163], ["N", 0.8323, 0.9978, 0.0137], ["N", 0.6666, 0.169, 0.0118], ["N", 0.8325, 0.5026, 0.0112], ["N", 0.9995, 0.8374, 0.0161], ["N", 0.9956, 0.3301, 0.0133], ["Ga", 0.1654, 0.6662, 0.0578], ["Ga", 0.3322, 0.9997, 0.057], ["Ga", 0.1672, 0.1676, 0.0583], ["Ga", 0.3336, 0.4999, 0.0571], ["Ga", 0.4989, 0.8344, 0.0574], ["Ga", 0.5016, 0.3358, 0.0569], ["Ga", 0.6668, 0.666, 0.0589], ["Ga", 0.8344, 0.0008, 0.0576], ["Ga", 0.6671, 0.1673, 0.0562], ["Ga", 0.8332, 0.4996, 0.0563], ["Ga", 0.0004, 0.8342, 0.0584], ["Ga", 0.9993, 0.3326, 0.0568], ["N", 0.0, 0.5, 0.0718], ["N", 0.1667, 0.8333, 0.0718], ["N", 0.0, 0.0, 0.0718], ["N", 0.1667, 0.3333, 0.0718], ["N", 0.3333, 0.6667, 0.0718], ["N", 0.3333, 0.1667, 0.0718], ["N", 0.5, 0.5, 0.0718], ["N", 0.6667, 0.8333, 0.0718], ["N", 0.5, 0.0, 0.0718], ["N", 0.6667, 0.3333, 0.0718], ["N", 0.8333, 0.6667, 0.0718], ["N", 0.8333, 0.1667, 0.0718], ["Ga", 0.0, 0.5, 0.1152], ["Ga", 0.1667, 0.8333, 0.1152], ["Ga", 0.0, 0.0, 0.1152], ["Ga", 0.1667, 0.3333, 0.1152], ["Ga", 0.3333, 0.6667, 0.1152], ["Ga", 0.3333, 0.1667, 0.1152], ["Ga", 0.5, 0.5, 0.1152], ["Ga", 0.6667, 0.8333, 0.1152], ["Ga", 0.5, 0.0, 0.1152], ["Ga", 0.6667, 0.3333, 0.1152], ["Ga", 0.8333, 0.6667, 0.1152], ["Ga", 0.8333, 0.1667, 0.1152], ["N", 0.1667, 0.6667, 0.1294], ["N", 0.3333, 1.0, 0.1294], ["N", 0.1667, 0.1667, 0.1294], ["N", 0.3333, 0.5, 0.1294], ["N", 0.5, 0.8333, 0.1294], ["N", 0.5, 0.3333, 0.1294], ["N", 0.6667, 0.6667, 0.1294], ["N", 0.8333, 1.0, 0.1294], ["N", 0.6667, 0.1667, 0.1294], ["N", 0.8333, 0.5, 0.1294], ["N", 0.0, 0.8333, 0.1294], ["N", 1.0, 0.3333, 0.1294], ["Ga", 0.1667, 0.6667, 0.1728], ["Ga", 0.3333, 1.0, 0.1728], ["Ga", 0.1667, 0.1667, 0.1728], ["Ga", 0.3333, 0.5, 0.1728], ["Ga", 0.5, 0.8333, 0.1728], ["Ga", 0.5, 0.3333, 0.1728], ["Ga", 0.6667, 0.6667, 0.1728], ["Ga", 0.8333, 1.0, 0.1728], ["Ga", 0.6667, 0.1667, 0.1728], ["Ga", 0.8333, 0.5, 0.1728], ["Ga", 0.0, 0.8333, 0.1728], ["Ga", 1.0, 0.3333, 0.1728], ["N", 0.0, 0.5, 0.187], ["N", 0.1667, 0.8333, 0.187], ["N", 0.0, 0.0, 0.187], ["N", 0.1667, 0.3333, 0.187], ["N", 0.3333, 0.6667, 0.187], ["N", 0.3333, 0.1667, 0.187], ["N", 0.5, 0.5, 0.187], ["N", 0.6667, 0.8333, 0.187], ["N", 0.5, 0.0, 0.187], ["N", 0.6667, 0.3333, 0.187], ["N", 0.8333, 0.6667, 0.187], ["N", 0.8333, 0.1667, 0.187], ["Ga", 0.0, 0.5, 0.2304], ["Ga", 0.1667, 0.8333, 0.2304], ["Ga", 0.0, 0.0, 0.2304], ["Ga", 0.1667, 0.3333, 0.2304], ["Ga", 0.3333, 0.6667, 0.2304], ["Ga", 0.3333, 0.1667, 0.2304], ["Ga", 0.5, 0.5, 0.2304], ["Ga", 0.6667, 0.8333, 0.2304], ["Ga", 0.5, 0.0, 0.2304], ["Ga", 0.6667, 0.3333, 0.2304], ["Ga", 0.8333, 0.6667, 0.2304], ["Ga", 0.8333, 0.1667, 0.2304], ["N", 0.1667, 0.6667, 0.2445], ["N", 0.3333, 1.0, 0.2445], ["N", 0.1667, 0.1667, 0.2445], ["N", 0.3333, 0.5, 0.2445], ["N", 0.5, 0.8333, 0.2445], ["N", 0.5, 0.3333, 0.2445], ["N", 0.6667, 0.6667, 0.2445], ["N", 0.8333, 1.0, 0.2445], ["N", 0.6667, 0.1667, 0.2445], ["N", 0.8333, 0.5, 0.2445], ["N", 0.0, 0.8333, 0.2445], ["N", 1.0, 0.3333, 0.2445], ["H", 0.3333, 1.0, 0.2672], ["H", 0.1667, 0.1667, 0.2672], ["H", 0.3333, 0.5, 0.2672], ["H", 0.5, 0.8333, 0.2672], ["H", 0.6667, 0.6667, 0.2672], ["H", 0.6667, 0.1667, 0.2672], ["H", 0.8333, 0.5, 0.2672], ["H", 0.0, 0.8333, 0.2672], ["H", 1.0, 0.3333, 0.2672], ["O", 0.4449, 0.4373, 0.8603], ["O", 0.7514, 0.8389, 0.7795], ["O", 0.1998, 0.8467, 0.6624], ["O", 0.9685, 0.506, 0.6641], ["Ta", 0.8274, 0.094, 0.9174], ["O", 0.8671, 0.184, 0.6586], ["O", 0.1038, 0.407, 0.8429], ["O", 0.2542, 0.0562, 0.9211], ["Ta", 0.4655, 0.1756, 0.9352], ["Ta", 0.8449, 0.5417, 0.7513], ["Ta", 0.1303, 0.5909, 0.8617], ["O", 0.2832, 0.6659, 0.961], ["O", 0.5904, 0.6049, 0.8026], ["P", 0.6456, 0.6839, 0.7722], ["Ta", 0.2126, 0.5118, 0.6939], ["O", 0.5081, 0.7837, 0.8109], ["O", 0.0183, 0.8525, 0.8189], ["O", 0.5775, 0.7138, 0.8658], ["O", 0.466, 0.9785, 0.6626], ["O", 0.4126, 0.1348, 0.7577], ["O", 0.3096, 0.4425, 0.8122], ["O", 0.7527, 0.884, 0.9181], ["O", 0.5077, 0.9398, 0.8547], ["O", 0.653, 0.2027, 0.8638], ["P", 0.8283, 0.8842, 0.6839], ["O", 0.5555, 0.6337, 0.9632], ["O", 0.5243, 0.8419, 0.9455], ["O", 0.5634, 0.5435, 0.9081], ["O", 0.08, 0.76, 0.9622], ["O", 0.6333, 0.0289, 0.9025], ["O", 0.3104, 0.6551, 0.8411], ["O", 0.7726, 0.0766, 0.7869], ["Ta", 0.3902, 0.3178, 0.6916], ["O", 0.7072, 0.3191, 0.759], ["O", 0.584, 0.0106, 0.743], ["O", 0.2051, 0.6261, 0.7247], ["O", 0.1711, 0.3164, 0.9598], ["O", 0.3018, 0.8227, 0.9197], ["O", 0.361, 0.8112, 0.7715], ["Ta", 0.2169, 0.7827, 0.7455], ["O", 0.0644, 0.674, 0.892], ["O", 0.0148, 0.6872, 0.7394], ["P", 0.4552, 0.4032, 0.8929], ["P", 0.1617, 0.3418, 0.8214], ["O", 0.1827, 0.9441, 0.7441], ["O", 0.4631, 0.0356, 0.9583], ["O", 0.5167, 0.3087, 0.8993], ["O", 0.7055, 0.3692, 0.6606], ["O", 0.6944, 0.5961, 0.7541], ["O", 0.4306, 0.0541, 0.8919], ["O", 0.826, 0.7813, 0.7044], ["O", 0.6971, 0.8355, 0.6633], ["O", 0.15, 0.7585, 0.7924], ["O", 0.3201, 0.0163, 0.8201], ["Ta", 0.5889, 0.7138, 0.9247], ["O", 0.8182, 0.1016, 0.9584], ["O", 0.4896, 0.4541, 0.6629], ["O", 0.8448, 0.2811, 0.9198], ["Ta", 0.1707, 0.039, 0.8254], ["O", 0.858, 0.1681, 0.8697], ["P", 0.8195, 0.2709, 0.8571], ["Ta", 0.4753, 0.614, 0.8353], ["O", 0.0107, 0.8386, 0.9166], ["O", 0.196, 0.1116, 0.7821], ["O", 0.2572, 0.1926, 0.7278], ["O", 0.6986, 0.1955, 0.7017], ["O", 0.0507, 0.3482, 0.6994], ["O", 0.8341, 0.6316, 0.6609], ["O", 0.8441, 0.7448, 0.9619], ["Ta", 0.6054, 0.9118, 0.7762], ["O", 0.2379, 0.8113, 0.8572], ["O", 0.8765, 0.5826, 0.9312], ["O", 0.1577, 0.9965, 0.8664], ["O", 0.5277, 0.007, 0.801], ["O", 0.8166, 0.4931, 0.7078], ["O", 0.3978, 0.6615, 0.9119], ["Ta", 0.8628, 0.1877, 0.6996], ["O", 0.0628, 0.0337, 0.9626], ["O", 0.8301, 0.0057, 0.7038], ["O", 0.3022, 0.1791, 0.6634], ["O", 0.1288, 0.4986, 0.8982], ["P", 0.0104, 0.713, 0.8088], ["O", 0.3297, 0.7171, 0.6701], ["Ta", 0.1916, 0.886, 0.8947], ["O", 0.536, 0.7085, 0.7561], ["P", 0.555, 0.052, 0.8777], ["O", 0.0658, 0.2977, 0.7933], ["O", 0.8942, 0.4182, 0.8712], ["O", 0.2025, 0.4774, 0.6514], ["P", 0.8301, 0.5017, 0.6737], ["O", 0.8964, 0.2304, 0.7423], ["P", 0.2592, 0.0996, 0.7526], ["Ta", 0.8905, 0.2746, 0.7814], ["O", 0.521, 0.2829, 0.7093], ["O", 0.9479, 0.4671, 0.7712], ["P", 0.9548, 0.7356, 0.9428], ["O", 0.829, 0.289, 0.8234], ["O", 0.1485, 0.2038, 0.8335], ["O", 0.8789, 0.6432, 0.7904], ["O", 0.0023, 0.6149, 0.8333], ["P", 0.3716, 0.7517, 0.935], ["Ta", 0.1679, 0.1778, 0.9359], ["Ta", 0.3755, 0.8589, 0.8198], ["O", 0.014, 0.4755, 0.9585], ["P", 0.3325, 0.8596, 0.6764], ["O", 0.6247, 0.3114, 0.956], ["Ta", 0.5815, 0.1794, 0.7348], ["Ta", 0.9664, 0.4721, 0.9195], ["O", 0.3106, 0.3346, 0.9074], ["O", 0.3342, 0.8868, 0.7097], ["O", 0.3555, 0.2246, 0.9608], ["O", 0.9608, 0.9631, 0.6635], ["O", 0.3311, 0.4513, 0.7059], ["O", 0.0133, 0.1369, 0.9107]]}, "structure_after_r2scan": {"lattice_angstrom": [[9.567, 5.524, 0.0], [-9.567, 5.524, 0.0], [0.0, 0.0, 45.099]], "sites_fractional": [["Ga", 0.9966, 0.4977, 0.6224], ["Ga", 0.1671, 0.8321, 0.6224], ["Ga", 0.9924, 0.9954, 0.624], ["Ga", 0.1676, 0.3433, 0.6206], ["Ga", 0.3237, 0.6512, 0.6251], ["Ga", 0.3262, 0.1642, 0.6218], ["Ga", 0.5011, 0.4927, 0.623], ["Ga", 0.6673, 0.8302, 0.6234], ["Ga", 0.4961, 0.9948, 0.6221], ["Ga", 0.6682, 0.3319, 0.6204], ["Ga", 0.8326, 0.6623, 0.6205], ["Ga", 0.8362, 0.1657, 0.6209], ["N", 0.1661, 0.664, 0.6091], ["N", 0.3314, 0.9999, 0.608], ["N", 0.1584, 0.1669, 0.6092], ["N", 0.3425, 0.5007, 0.6065], ["N", 0.4953, 0.8248, 0.6103], ["N", 0.4981, 0.3261, 0.6078], ["N", 0.6651, 0.6624, 0.6086], ["N", 0.83, 0.9962, 0.6075], ["N", 0.6643, 0.161, 0.6089], ["N", 0.8335, 0.4976, 0.6057], ["N", 0.0012, 0.8325, 0.6088], ["N", 0.9986, 0.3355, 0.6067], ["Ga", 0.1669, 0.666, 0.5653], ["Ga", 0.3332, 0.0003, 0.5647], ["Ga", 0.1647, 0.1666, 0.5652], ["Ga", 0.3354, 0.5011, 0.5642], ["Ga", 0.4992, 0.8311, 0.5659], ["Ga", 0.4996, 0.3328, 0.5646], ["Ga", 0.6658, 0.6658, 0.5651], ["Ga", 0.833, 0.9991, 0.5647], ["Ga", 0.6663, 0.1657, 0.5649], ["Ga", 0.834, 0.4999, 0.5637], ["Ga", 0.0005, 0.8336, 0.565], ["Ga", 0.9998, 0.3342, 0.5641], ["N", 0.0, 0.5, 0.5503], ["N", 0.1667, 0.8333, 0.5503], ["N", 0.0, 0.0, 0.5503], ["N", 0.1667, 0.3333, 0.5503], ["N", 0.3333, 0.6667, 0.5503], ["N", 0.3333, 0.1667, 0.5503], ["N", 0.5, 0.5, 0.5503], ["N", 0.6667, 0.8333, 0.5503], ["N", 0.5, 0.0, 0.5503], ["N", 0.6667, 0.3333, 0.5503], ["N", 0.8333, 0.6667, 0.5503], ["N", 0.8333, 0.1667, 0.5503], ["Ga", 0.0, 0.5, 0.507], ["Ga", 0.1667, 0.8333, 0.507], ["Ga", 0.0, 0.0, 0.507], ["Ga", 0.1667, 0.3333, 0.507], ["Ga", 0.3333, 0.6667, 0.507], ["Ga", 0.3333, 0.1667, 0.507], ["Ga", 0.5, 0.5, 0.507], ["Ga", 0.6667, 0.8333, 0.507], ["Ga", 0.5, 0.0, 0.507], ["Ga", 0.6667, 0.3333, 0.507], ["Ga", 0.8333, 0.6667, 0.507], ["Ga", 0.8333, 0.1667, 0.507], ["N", 0.1667, 0.6667, 0.4928], ["N", 0.3333, 1.0, 0.4928], ["N", 0.1667, 0.1667, 0.4928], ["N", 0.3333, 0.5, 0.4928], ["N", 0.5, 0.8333, 0.4928], ["N", 0.5, 0.3333, 0.4928], ["N", 0.6667, 0.6667, 0.4928], ["N", 0.8333, 1.0, 0.4928], ["N", 0.6667, 0.1667, 0.4928], ["N", 0.8333, 0.5, 0.4928], ["N", 0.0, 0.8333, 0.4928], ["N", 1.0, 0.3333, 0.4928], ["Ga", 0.1667, 0.6667, 0.4494], ["Ga", 0.3333, 1.0, 0.4494], ["Ga", 0.1667, 0.1667, 0.4494], ["Ga", 0.3333, 0.5, 0.4494], ["Ga", 0.5, 0.8333, 0.4494], ["Ga", 0.5, 0.3333, 0.4494], ["Ga", 0.6667, 0.6667, 0.4494], ["Ga", 0.8333, 1.0, 0.4494], ["Ga", 0.6667, 0.1667, 0.4494], ["Ga", 0.8333, 0.5, 0.4494], ["Ga", 0.0, 0.8333, 0.4494], ["Ga", 1.0, 0.3333, 0.4494], ["N", 0.0, 0.5, 0.4352], ["N", 0.1667, 0.8333, 0.4352], ["N", 0.0, 0.0, 0.4352], ["N", 0.1667, 0.3333, 0.4352], ["N", 0.3333, 0.6667, 0.4352], ["N", 0.3333, 0.1667, 0.4352], ["N", 0.5, 0.5, 0.4352], ["N", 0.6667, 0.8333, 0.4352], ["N", 0.5, 0.0, 0.4352], ["N", 0.6667, 0.3333, 0.4352], ["N", 0.8333, 0.6667, 0.4352], ["N", 0.8333, 0.1667, 0.4352], ["Ga", 0.0, 0.5, 0.3918], ["Ga", 0.1667, 0.8333, 0.3918], ["Ga", 0.0, 0.0, 0.3918], ["Ga", 0.1667, 0.3333, 0.3918], ["Ga", 0.3333, 0.6667, 0.3918], ["Ga", 0.3333, 0.1667, 0.3918], ["Ga", 0.5, 0.5, 0.3918], ["Ga", 0.6667, 0.8333, 0.3918], ["Ga", 0.5, 0.0, 0.3918], ["Ga", 0.6667, 0.3333, 0.3918], ["Ga", 0.8333, 0.6667, 0.3918], ["Ga", 0.8333, 0.1667, 0.3918], ["N", 0.1667, 0.6667, 0.3776], ["N", 0.3333, 1.0, 0.3776], ["N", 0.1667, 0.1667, 0.3776], ["N", 0.3333, 0.5, 0.3776], ["N", 0.5, 0.8333, 0.3776], ["N", 0.5, 0.3333, 0.3776], ["N", 0.6667, 0.6667, 0.3776], ["N", 0.8333, 1.0, 0.3776], ["N", 0.6667, 0.1667, 0.3776], ["N", 0.8333, 0.5, 0.3776], ["N", 0.0, 0.8333, 0.3776], ["N", 1.0, 0.3333, 0.3776], ["H", 0.3333, 1.0, 0.355], ["H", 0.1667, 0.1667, 0.355], ["H", 0.3333, 0.5, 0.355], ["H", 0.5, 0.8333, 0.355], ["H", 0.6667, 0.6667, 0.355], ["H", 0.6667, 0.1667, 0.355], ["H", 0.8333, 0.5, 0.355], ["H", 0.0, 0.8333, 0.355], ["H", 1.0, 0.3333, 0.355], ["Ga", 0.0074, 0.5021, 0.9982], ["Ga", 0.1608, 0.8304, 0.0003], ["Ga", 0.0059, 0.0031, 0.0006], ["Ga", 0.1671, 0.3342, 0.0001], ["Ga", 0.3371, 0.6783, 0.9994], ["Ga", 0.333, 0.1713, 0.0014], ["Ga", 0.5017, 0.5042, 0.0034], ["Ga", 0.6639, 0.8259, 0.9961], ["Ga", 0.4988, 0.0043, 0.9997], ["Ga", 0.6696, 0.3365, 0.9995], ["Ga", 0.8369, 0.6763, 0.0014], ["Ga", 0.8313, 0.1584, 0.9984], ["N", 0.1682, 0.6679, 0.0146], ["N", 0.3285, 0.9996, 0.0138], ["N", 0.1701, 0.1725, 0.0161], ["N", 0.3353, 0.508, 0.0127], ["N", 0.5067, 0.8405, 0.0133], ["N", 0.5038, 0.3382, 0.0149], ["N", 0.6678, 0.6669, 0.0153], ["N", 0.8319, 0.9922, 0.013], ["N", 0.6701, 0.1695, 0.0134], ["N", 0.8389, 0.5055, 0.0118], ["N", 0.0027, 0.8376, 0.0162], ["N", 0.997, 0.3303, 0.0129], ["Ga", 0.1665, 0.6667, 0.0575], ["Ga", 0.3322, 0.9996, 0.0573], ["Ga", 0.1668, 0.167, 0.0582], ["Ga", 0.3327, 0.5011, 0.0574], ["Ga", 0.5016, 0.8347, 0.0568], ["Ga", 0.5009, 0.3339, 0.0581], ["Ga", 0.6677, 0.668, 0.0582], ["Ga", 0.8327, 0.9981, 0.0566], ["Ga", 0.6675, 0.1669, 0.0569], ["Ga", 0.8346, 0.5006, 0.0565], ["Ga", 0.001, 0.8346, 0.0583], ["Ga", 0.9989, 0.3324, 0.0567], ["N", 0.0, 0.5, 0.0718], ["N", 0.1667, 0.8333, 0.0718], ["N", 0.0, 0.0, 0.0718], ["N", 0.1667, 0.3333, 0.0718], ["N", 0.3333, 0.6667, 0.0718], ["N", 0.3333, 0.1667, 0.0718], ["N", 0.5, 0.5, 0.0718], ["N", 0.6667, 0.8333, 0.0718], ["N", 0.5, 0.0, 0.0718], ["N", 0.6667, 0.3333, 0.0718], ["N", 0.8333, 0.6667, 0.0718], ["N", 0.8333, 0.1667, 0.0718], ["Ga", 0.0, 0.5, 0.1152], ["Ga", 0.1667, 0.8333, 0.1152], ["Ga", 0.0, 0.0, 0.1152], ["Ga", 0.1667, 0.3333, 0.1152], ["Ga", 0.3333, 0.6667, 0.1152], ["Ga", 0.3333, 0.1667, 0.1152], ["Ga", 0.5, 0.5, 0.1152], ["Ga", 0.6667, 0.8333, 0.1152], ["Ga", 0.5, 0.0, 0.1152], ["Ga", 0.6667, 0.3333, 0.1152], ["Ga", 0.8333, 0.6667, 0.1152], ["Ga", 0.8333, 0.1667, 0.1152], ["N", 0.1667, 0.6667, 0.1294], ["N", 0.3333, 1.0, 0.1294], ["N", 0.1667, 0.1667, 0.1294], ["N", 0.3333, 0.5, 0.1294], ["N", 0.5, 0.8333, 0.1294], ["N", 0.5, 0.3333, 0.1294], ["N", 0.6667, 0.6667, 0.1294], ["N", 0.8333, 1.0, 0.1294], ["N", 0.6667, 0.1667, 0.1294], ["N", 0.8333, 0.5, 0.1294], ["N", 0.0, 0.8333, 0.1294], ["N", 1.0, 0.3333, 0.1294], ["Ga", 0.1667, 0.6667, 0.1728], ["Ga", 0.3333, 1.0, 0.1728], ["Ga", 0.1667, 0.1667, 0.1728], ["Ga", 0.3333, 0.5, 0.1728], ["Ga", 0.5, 0.8333, 0.1728], ["Ga", 0.5, 0.3333, 0.1728], ["Ga", 0.6667, 0.6667, 0.1728], ["Ga", 0.8333, 1.0, 0.1728], ["Ga", 0.6667, 0.1667, 0.1728], ["Ga", 0.8333, 0.5, 0.1728], ["Ga", 0.0, 0.8333, 0.1728], ["Ga", 1.0, 0.3333, 0.1728], ["N", 0.0, 0.5, 0.187], ["N", 0.1667, 0.8333, 0.187], ["N", 0.0, 0.0, 0.187], ["N", 0.1667, 0.3333, 0.187], ["N", 0.3333, 0.6667, 0.187], ["N", 0.3333, 0.1667, 0.187], ["N", 0.5, 0.5, 0.187], ["N", 0.6667, 0.8333, 0.187], ["N", 0.5, 0.0, 0.187], ["N", 0.6667, 0.3333, 0.187], ["N", 0.8333, 0.6667, 0.187], ["N", 0.8333, 0.1667, 0.187], ["Ga", 0.0, 0.5, 0.2304], ["Ga", 0.1667, 0.8333, 0.2304], ["Ga", 0.0, 0.0, 0.2304], ["Ga", 0.1667, 0.3333, 0.2304], ["Ga", 0.3333, 0.6667, 0.2304], ["Ga", 0.3333, 0.1667, 0.2304], ["Ga", 0.5, 0.5, 0.2304], ["Ga", 0.6667, 0.8333, 0.2304], ["Ga", 0.5, 0.0, 0.2304], ["Ga", 0.6667, 0.3333, 0.2304], ["Ga", 0.8333, 0.6667, 0.2304], ["Ga", 0.8333, 0.1667, 0.2304], ["N", 0.1667, 0.6667, 0.2445], ["N", 0.3333, 1.0, 0.2445], ["N", 0.1667, 0.1667, 0.2445], ["N", 0.3333, 0.5, 0.2445], ["N", 0.5, 0.8333, 0.2445], ["N", 0.5, 0.3333, 0.2445], ["N", 0.6667, 0.6667, 0.2445], ["N", 0.8333, 1.0, 0.2445], ["N", 0.6667, 0.1667, 0.2445], ["N", 0.8333, 0.5, 0.2445], ["N", 0.0, 0.8333, 0.2445], ["N", 1.0, 0.3333, 0.2445], ["H", 0.3333, 1.0, 0.2672], ["H", 0.1667, 0.1667, 0.2672], ["H", 0.3333, 0.5, 0.2672], ["H", 0.5, 0.8333, 0.2672], ["H", 0.6667, 0.6667, 0.2672], ["H", 0.6667, 0.1667, 0.2672], ["H", 0.8333, 0.5, 0.2672], ["H", 0.0, 0.8333, 0.2672], ["H", 1.0, 0.3333, 0.2672], ["O", 0.4652, 0.4582, 0.8642], ["O", 0.7648, 0.8416, 0.7801], ["O", 0.2008, 0.8427, 0.6635], ["O", 0.9668, 0.5117, 0.6636], ["Ta", 0.8375, 0.1098, 0.9183], ["O", 0.879, 0.1867, 0.6599], ["O", 0.1211, 0.4108, 0.8444], ["O", 0.2657, 0.0681, 0.9186], ["Ta", 0.4938, 0.1924, 0.9377], ["Ta", 0.8368, 0.5304, 0.7511], ["Ta", 0.1413, 0.5987, 0.8622], ["O", 0.3394, 0.7523, 0.9616], ["O", 0.6095, 0.6163, 0.8066], ["P", 0.6551, 0.6874, 0.7748], ["Ta", 0.2153, 0.5077, 0.695], ["O", 0.53, 0.7964, 0.8157], ["O", 0.0228, 0.8411, 0.8134], ["O", 0.5887, 0.726, 0.871], ["O", 0.4661, 0.973, 0.6634], ["O", 0.4022, 0.1206, 0.7568], ["O", 0.3333, 0.4578, 0.8151], ["O", 0.7783, 0.9131, 0.911], ["O", 0.5152, 0.9579, 0.8606], ["O", 0.6401, 0.2239, 0.8562], ["P", 0.8246, 0.8776, 0.6843], ["O", 0.6023, 0.7317, 0.9597], ["O", 0.5574, 0.9038, 0.9282], ["O", 0.5555, 0.5549, 0.9152], ["O", 0.0967, 0.7797, 0.9612], ["O", 0.5697, 0.1171, 0.9059], ["O", 0.3296, 0.6632, 0.8451], ["O", 0.7892, 0.0711, 0.7913], ["Ta", 0.3769, 0.2989, 0.6903], ["O", 0.6814, 0.3262, 0.7558], ["O", 0.5959, 0.0157, 0.7467], ["O", 0.2301, 0.6256, 0.7278], ["O", 0.184, 0.3218, 0.9605], ["O", 0.3171, 0.8598, 0.9147], ["O", 0.3694, 0.8172, 0.776], ["Ta", 0.2202, 0.7695, 0.7484], ["O", 0.0763, 0.682, 0.8925], ["O", 0.018, 0.6632, 0.7405], ["P", 0.4637, 0.4198, 0.8971], ["P", 0.1837, 0.3501, 0.823], ["O", 0.1725, 0.9222, 0.7459], ["O", 0.4759, 0.0476, 0.9615], ["O", 0.5282, 0.3282, 0.9032], ["O", 0.7044, 0.3621, 0.6606], ["O", 0.6937, 0.5959, 0.7557], ["O", 0.3809, 0.079, 0.87], ["O", 0.8201, 0.7748, 0.7052], ["O", 0.693, 0.8299, 0.6638], ["O", 0.1378, 0.718, 0.791], ["O", 0.3087, 0.9985, 0.8159], ["Ta", 0.6023, 0.7518, 0.9159], ["O", 0.8128, 0.0969, 0.9595], ["O", 0.4772, 0.4416, 0.6628], ["O", 0.8584, 0.2965, 0.9249], ["Ta", 0.1672, 0.0299, 0.822], ["O", 0.8106, 0.1554, 0.8754], ["P", 0.8045, 0.2727, 0.858], ["Ta", 0.4893, 0.6207, 0.8381], ["O", 0.0138, 0.8476, 0.9163], ["O", 0.1853, 0.1031, 0.7799], ["O", 0.2424, 0.1654, 0.7253], ["O", 0.7027, 0.1908, 0.7032], ["O", 0.0406, 0.3645, 0.7024], ["O", 0.8191, 0.624, 0.6606], ["O", 0.8574, 0.7556, 0.9629], ["Ta", 0.6173, 0.9161, 0.7789], ["O", 0.2409, 0.8129, 0.8557], ["O", 0.8896, 0.5936, 0.9325], ["O", 0.1154, 0.9739, 0.8626], ["O", 0.5451, 0.0177, 0.8047], ["O", 0.8108, 0.4914, 0.7072], ["O", 0.3941, 0.678, 0.9133], ["Ta", 0.866, 0.1852, 0.7012], ["O", 0.0713, 0.0389, 0.9625], ["O", 0.8294, 0.0008, 0.7038], ["O", 0.2874, 0.1632, 0.662], ["O", 0.1341, 0.501, 0.8978], ["P", 0.0079, 0.6949, 0.8079], ["O", 0.3284, 0.7115, 0.6712], ["Ta", 0.188, 0.9025, 0.8912], ["O", 0.5389, 0.7097, 0.7612], ["P", 0.5214, 0.0893, 0.8733], ["O", 0.0953, 0.312, 0.7938], ["O", 0.8842, 0.4141, 0.8736], ["O", 0.2009, 0.468, 0.6529], ["P", 0.8252, 0.499, 0.6733], ["O", 0.9042, 0.2108, 0.7446], ["P", 0.2477, 0.0804, 0.7512], ["Ta", 0.9095, 0.2643, 0.7835], ["O", 0.5059, 0.2568, 0.706], ["O", 0.923, 0.4341, 0.7707], ["P", 0.9665, 0.7485, 0.9429], ["O", 0.8501, 0.2861, 0.8258], ["O", 0.1745, 0.2126, 0.8333], ["O", 0.8702, 0.6162, 0.7915], ["O", 0.002, 0.6118, 0.8353], ["P", 0.3968, 0.8013, 0.9305], ["Ta", 0.1807, 0.1835, 0.9362], ["Ta", 0.3948, 0.8673, 0.8231], ["O", 0.0491, 0.506, 0.9584], ["P", 0.3329, 0.8551, 0.6776], ["O", 0.6431, 0.3275, 0.959], ["Ta", 0.5729, 0.1716, 0.7343], ["Ta", 0.9802, 0.4856, 0.9203], ["O", 0.3134, 0.3431, 0.9082], ["O", 0.3369, 0.8824, 0.711], ["O", 0.3626, 0.2278, 0.9615], ["O", 0.9567, 0.9528, 0.6637], ["O", 0.3155, 0.4263, 0.7072], ["O", 0.0213, 0.161, 0.9131]]}, "definitions": "The barrier for holes is the channel's valence edge less the insulator's, and that for electrons is the insulator's conduction edge less the channel's. By our own rule, the glass's valence edge passes over one filled level for every 20 anions, which in oxides usually puts it 0.2 to 0.7 eV under the highest, and with nitrogen can put it further. Its conduction edge passes over up to as many empty levels that are spread over fewer than ten atoms.", "run_times": ["r²SCAN and HSE06 on the channel's crystal (4 atoms): 11 s on 16 vCPUs (Intel Xeon).", "melt, quench and vibrations of the glass with PET-MAD, 6 runs (105 atoms): 2,458 to 2,575 s each on 4 vCPUs (AMD EPYC).", "r²SCAN relaxation of the glass in the DFT code, 6 runs (105 atoms): 384 to 1,016 s each on 16 vCPUs (AMD EPYC, Intel Xeon).", "levels of the glass in the DFT code, once with HSE06 and twice with dielectric-dependent PBE0, 6 runs (105 atoms): 274 to 601 s each on 16 vCPUs (AMD EPYC, Intel Xeon).", "melt and quench of the insulator on the channel with PET-MAD, 10 runs (282 atoms): 1,013 to 1,696 s each on 16 vCPUs (AMD EPYC, Intel Xeon).", "r²SCAN relaxation of the stack in the DFT code, 10 runs (372 atoms): 425 to 1,345 s each on 16 vCPUs (AMD EPYC, Intel Xeon)."]}